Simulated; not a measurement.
{"series": "On β-ZrF₄(100), MCl₄ hands one Cl to one Zr atom, and leaves with one of the surface's halogen atoms", "what_changes": "the central atom M", "about": "These values are gathered from the members' own records, and the series may have further members that aren't given here. A pair of members is compared in the methods that have both. The methods disagree on it if two put it in opposite orders, each by more than any stated margin, and it's otherwise too close to tell if one is within that margin. Signs are counted likewise. A percentage is null where the mean size is within the margin. Agreement between methods doesn't show that they're right.", "quantities": [{"quantity": "the barrier from the lowest earlier minimum on the surface to the saddle, in eV", "methods_and_checks": ["A model of a step in thermal atomic layer etching. Materials and reagents are varied systematically, so this pair needn't be a known or workable etch. A star marks what is bound to the surface. Each gas is the one written molecule, though some would condense or form dimers, as those of Al and Ga do strongly. Plane-wave PAW DFT on slabs in the DFT code, with no zero-point terms. A learned potential proposed the structures, r²SCAN+rVV10 converged them, and any other method is a single point on those. This sort missed our check against the temperatures at which chlorosilanes begin to exchange Cl for F on fluoride powders, which tests only an order. Over 14 cases, the path's highest point over the free reagent in r²SCAN+rVV10 put 16 of 22 like pairs (73%) in the measured order, where the mark was 75% and chance gives 50%. No other reagent or sort of surface was tested. Si(CH₃)₄, which doesn't react, lay above SiCl₄ on 5 of the 5 fluorides that have both values, where the mark was 5 of 6. No single step's measured barrier was found. RPBE has no dispersion term, so can put a state that dispersion binds, as it does a large adsorbed molecule, far too high. The methods' agreement is therefore also counted without it. A search with twice the effort and another seed led DFT to a highest saddle or a product over 0.1 eV lower in 8 of 28 repeated cases (by up to 1.19 eV), and to another sort of outcome in 3. On bare oxides alone, it found a lower one in 4 of 7. "], "members": [{"member": "C", "note": "F* + CCl₄ → Cl* + CFCl₃. C goes to a terminal F of the same Zr atom. On its way CCl₃ is held as a cation, with a Bader charge of +0.9.", "r²SCAN+rVV10": 0.51, "HSE06-D3(BJ)": 0.65, "rev-vdW-DF2": 0.56, "RPBE": 0.64, "ωB97M-V": 0.73}, {"member": "Ge", "note": "F* + GeCl₄ → Cl* + GeFCl₃. Ge goes to a terminal F of the same Zr atom. In r²SCAN+rVV10 this path's own products lie 0.2 eV above the saddle.", "r²SCAN+rVV10": 0.68, "HSE06-D3(BJ)": 0.74, "rev-vdW-DF2": 0.68, "RPBE": 0.77, "ωB97M-V": 0.75}, {"member": "Si", "note": "F* + SiCl₄ → Cl* + SiFCl₃. Si goes to a terminal F that isn't bonded to that Zr atom. Its own record lists a doubt.", "r²SCAN+rVV10": 0.84, "HSE06-D3(BJ)": 0.88, "rev-vdW-DF2": 0.9, "RPBE": 1.17, "ωB97M-V": 0.86}, {"member": "Sn", "note": "F* + SnCl₄ → Cl* + SnFCl₃. Sn goes to a terminal F of the same Zr atom. The Sn–F bond is already made at the path's start, and its forming may have a barrier. In r²SCAN+rVV10 this path's own products lie 0.8 eV above the saddle.", "r²SCAN+rVV10": 0.48, "HSE06-D3(BJ)": 0.5, "rev-vdW-DF2": 0.5, "RPBE": 0.45, "ωB97M-V": 0.49}, {"member": "Ti", "note": "F* + TiCl₄ → Cl* + TiFCl₃. Ti goes to a terminal F of the same Zr atom. The Ti–F bond is already made at the path's start, and its forming may have a barrier. In r²SCAN+rVV10 this path's own products lie 0.6 eV above the saddle. Its own record lists a doubt. Its saddle is very loose, or another motion's.", "r²SCAN+rVV10": 0.45, "HSE06-D3(BJ)": 0.43, "rev-vdW-DF2": 0.37, "RPBE": 0.28, "ωB97M-V": 0.43}], "agreement": {"margin": 0.03, "all methods but RPBE": {"on_each_member's_sign": {"agree": 5, "disagree": 0}, "on_each_pair's_order": {"agree": 7, "disagree": 0, "too_close_to_tell": 3}}, "all methods": {"on_each_member's_sign": {"agree": 5, "disagree": 0}, "on_each_pair's_order": {"agree": 7, "disagree": 0, "too_close_to_tell": 3}}, "HSE06-D3(BJ) against r²SCAN+rVV10": {"on_each_member's_sign": {"agree": 5, "disagree": 0}, "on_each_pair's_order": {"agree": 8, "disagree": 0, "too_close_to_tell": 2}, "mean_difference": 0.048, "mean_absolute_difference_as_percent_of_the_mean_size": 9.5, "mean_absolute_difference_in_changes_between_members_as_percent_of_their_mean_size": 36.7}, "rev-vdW-DF2 against r²SCAN+rVV10": {"on_each_member's_sign": {"agree": 5, "disagree": 0}, "on_each_pair's_order": {"agree": 8, "disagree": 0, "too_close_to_tell": 2}, "mean_difference": 0.01, "mean_absolute_difference_as_percent_of_the_mean_size": 7.1, "mean_absolute_difference_in_changes_between_members_as_percent_of_their_mean_size": 33.7}, "ωB97M-V against r²SCAN+rVV10": {"on_each_member's_sign": {"agree": 5, "disagree": 0}, "on_each_pair's_order": {"agree": 7, "disagree": 0, "too_close_to_tell": 3}, "mean_difference": 0.06, "mean_absolute_difference_as_percent_of_the_mean_size": 11.5, "mean_absolute_difference_in_changes_between_members_as_percent_of_their_mean_size": 55.1}, "RPBE against r²SCAN+rVV10": {"on_each_member's_sign": {"agree": 5, "disagree": 0}, "on_each_pair's_order": {"agree": 8, "disagree": 0, "too_close_to_tell": 2}, "mean_difference": 0.07, "mean_absolute_difference_as_percent_of_the_mean_size": 25.3, "mean_absolute_difference_in_changes_between_members_as_percent_of_their_mean_size": 118.4}}}, {"quantity": "the largest rise on the whole way from the reactants to the products, any desorption included, in eV", "methods_and_checks": ["A model of a step in thermal atomic layer etching. Materials and reagents are varied systematically, so this pair needn't be a known or workable etch. A star marks what is bound to the surface. Each gas is the one written molecule, though some would condense or form dimers, as those of Al and Ga do strongly. Plane-wave PAW DFT on slabs in the DFT code, with no zero-point terms. A learned potential proposed the structures, r²SCAN+rVV10 converged them, and any other method is a single point on those. This sort missed our check against the temperatures at which chlorosilanes begin to exchange Cl for F on fluoride powders, which tests only an order. Over 14 cases, the path's highest point over the free reagent in r²SCAN+rVV10 put 16 of 22 like pairs (73%) in the measured order, where the mark was 75% and chance gives 50%. No other reagent or sort of surface was tested. Si(CH₃)₄, which doesn't react, lay above SiCl₄ on 5 of the 5 fluorides that have both values, where the mark was 5 of 6. No single step's measured barrier was found. RPBE has no dispersion term, so can put a state that dispersion binds, as it does a large adsorbed molecule, far too high. The methods' agreement is therefore also counted without it. A search with twice the effort and another seed led DFT to a highest saddle or a product over 0.1 eV lower in 8 of 28 repeated cases (by up to 1.19 eV), and to another sort of outcome in 3. On bare oxides alone, it found a lower one in 4 of 7. "], "members": [{"member": "C", "note": "F* + CCl₄ → Cl* + CFCl₃. C goes to a terminal F of the same Zr atom. On its way CCl₃ is held as a cation, with a Bader charge of +0.9.", "r²SCAN+rVV10": 0.57, "HSE06-D3(BJ)": 0.65, "rev-vdW-DF2": 0.56, "RPBE": 1.34, "ωB97M-V": 0.73}, {"member": "Ge", "note": "F* + GeCl₄ → Cl* + GeFCl₃. Ge goes to a terminal F of the same Zr atom. In r²SCAN+rVV10 this path's own products lie 0.2 eV above the saddle.", "r²SCAN+rVV10": 0.92, "HSE06-D3(BJ)": 0.93, "rev-vdW-DF2": 0.77, "RPBE": 1.42, "ωB97M-V": 0.97}, {"member": "Si", "note": "F* + SiCl₄ → Cl* + SiFCl₃. Si goes to a terminal F that isn't bonded to that Zr atom. Its own record lists a doubt.", "r²SCAN+rVV10": 0.84, "HSE06-D3(BJ)": 0.88, "rev-vdW-DF2": 0.9, "RPBE": 1.84, "ωB97M-V": 0.86}, {"member": "Sn", "note": "F* + SnCl₄ → Cl* + SnFCl₃. Sn goes to a terminal F of the same Zr atom. The Sn–F bond is already made at the path's start, and its forming may have a barrier. In r²SCAN+rVV10 this path's own products lie 0.8 eV above the saddle.", "r²SCAN+rVV10": 1.31, "HSE06-D3(BJ)": 1.28, "rev-vdW-DF2": 1.04, "RPBE": 1.14, "ωB97M-V": 1.35}, {"member": "Ti", "note": "F* + TiCl₄ → Cl* + TiFCl₃. Ti goes to a terminal F of the same Zr atom. The Ti–F bond is already made at the path's start, and its forming may have a barrier. In r²SCAN+rVV10 this path's own products lie 0.6 eV above the saddle. Its own record lists a doubt.", "r²SCAN+rVV10": 1.01, "HSE06-D3(BJ)": 0.95, "rev-vdW-DF2": 0.61, "RPBE": 1.04, "ωB97M-V": 0.97}], "agreement": {"margin": 0.03, "all methods but RPBE": {"on_each_member's_sign": {"agree": 5, "disagree": 0}, "on_each_pair's_order": {"agree": 7, "disagree": 3}}, "all methods": {"on_each_member's_sign": {"agree": 5, "disagree": 0}, "on_each_pair's_order": {"agree": 3, "disagree": 7}}, "HSE06-D3(BJ) against r²SCAN+rVV10": {"on_each_member's_sign": {"agree": 5, "disagree": 0}, "on_each_pair's_order": {"agree": 9, "disagree": 0, "too_close_to_tell": 1}, "mean_difference": 0.008, "mean_absolute_difference_as_percent_of_the_mean_size": 4.7, "mean_absolute_difference_in_changes_between_members_as_percent_of_their_mean_size": 21.2}, "rev-vdW-DF2 against r²SCAN+rVV10": {"on_each_member's_sign": {"agree": 5, "disagree": 0}, "on_each_pair's_order": {"agree": 7, "disagree": 3}, "mean_difference": -0.154, "mean_absolute_difference_as_percent_of_the_mean_size": 19.1, "mean_absolute_difference_in_changes_between_members_as_percent_of_their_mean_size": 71.5}, "ωB97M-V against r²SCAN+rVV10": {"on_each_member's_sign": {"agree": 5, "disagree": 0}, "on_each_pair's_order": {"agree": 9, "disagree": 0, "too_close_to_tell": 1}, "mean_difference": 0.046, "mean_absolute_difference_as_percent_of_the_mean_size": 6.7, "mean_absolute_difference_in_changes_between_members_as_percent_of_their_mean_size": 26.1}, "RPBE against r²SCAN+rVV10": {"on_each_member's_sign": {"agree": 5, "disagree": 0}, "on_each_pair's_order": {"agree": 3, "disagree": 7}, "mean_difference": 0.426, "mean_absolute_difference_as_percent_of_the_mean_size": 53.1, "mean_absolute_difference_in_changes_between_members_as_percent_of_their_mean_size": 186.7}}}, {"quantity": "the saddle's energy from the gas, in eV", "methods_and_checks": ["A model of a step in thermal atomic layer etching. Materials and reagents are varied systematically, so this pair needn't be a known or workable etch. A star marks what is bound to the surface. Each gas is the one written molecule, though some would condense or form dimers, as those of Al and Ga do strongly. Plane-wave PAW DFT on slabs in the DFT code, with no zero-point terms. A learned potential proposed the structures, r²SCAN+rVV10 converged them, and any other method is a single point on those. This sort missed our check against the temperatures at which chlorosilanes begin to exchange Cl for F on fluoride powders, which tests only an order. Over 14 cases, the path's highest point over the free reagent in r²SCAN+rVV10 put 16 of 22 like pairs (73%) in the measured order, where the mark was 75% and chance gives 50%. No other reagent or sort of surface was tested. Si(CH₃)₄, which doesn't react, lay above SiCl₄ on 5 of the 5 fluorides that have both values, where the mark was 5 of 6. No single step's measured barrier was found. RPBE has no dispersion term, so can put a state that dispersion binds, as it does a large adsorbed molecule, far too high. The methods' agreement is therefore also counted without it. A search with twice the effort and another seed led DFT to a highest saddle or a product over 0.1 eV lower in 8 of 28 repeated cases (by up to 1.19 eV), and to another sort of outcome in 3. On bare oxides alone, it found a lower one in 4 of 7. "], "members": [{"member": "C", "note": "F* + CCl₄ → Cl* + CFCl₃. C goes to a terminal F of the same Zr atom. On its way CCl₃ is held as a cation, with a Bader charge of +0.9.", "r²SCAN+rVV10": -0.07, "HSE06-D3(BJ)": 0.18, "rev-vdW-DF2": 0.21, "RPBE": 1.34, "ωB97M-V": 0.19}, {"member": "Ge", "note": "F* + GeCl₄ → Cl* + GeFCl₃. Ge goes to a terminal F of the same Zr atom. In r²SCAN+rVV10 this path's own products lie 0.2 eV above the saddle.", "r²SCAN+rVV10": 0.08, "HSE06-D3(BJ)": 0.16, "rev-vdW-DF2": 0.3, "RPBE": 1.42, "ωB97M-V": 0.15}, {"member": "Si", "note": "F* + SiCl₄ → Cl* + SiFCl₃. Si goes to a terminal F that isn't bonded to that Zr atom. Its own record lists a doubt.", "r²SCAN+rVV10": 0.28, "HSE06-D3(BJ)": 0.33, "rev-vdW-DF2": 0.55, "RPBE": 1.84, "ωB97M-V": 0.29}, {"member": "Sn", "note": "F* + SnCl₄ → Cl* + SnFCl₃. Sn goes to a terminal F of the same Zr atom. The Sn–F bond is already made at the path's start, and its forming may have a barrier. In r²SCAN+rVV10 this path's own products lie 0.8 eV above the saddle.", "r²SCAN+rVV10": -0.25, "HSE06-D3(BJ)": -0.17, "rev-vdW-DF2": 0.06, "RPBE": 1.12, "ωB97M-V": -0.23}, {"member": "Ti", "note": "F* + TiCl₄ → Cl* + TiFCl₃. Ti goes to a terminal F of the same Zr atom. The Ti–F bond is already made at the path's start, and its forming may have a barrier. In r²SCAN+rVV10 this path's own products lie 0.6 eV above the saddle. Its own record lists a doubt. Its saddle is very loose, or another motion's.", "r²SCAN+rVV10": -0.52, "HSE06-D3(BJ)": -0.49, "rev-vdW-DF2": -0.17, "RPBE": 1.04, "ωB97M-V": -0.51}], "agreement": {"margin": 0.03, "all methods but RPBE": {"on_each_member's_sign": {"agree": 3, "disagree": 2}, "on_each_pair's_order": {"agree": 9, "disagree": 1}}, "all methods": {"on_each_member's_sign": {"agree": 2, "disagree": 3}, "on_each_pair's_order": {"agree": 9, "disagree": 1}}, "HSE06-D3(BJ) against r²SCAN+rVV10": {"on_each_member's_sign": {"agree": 4, "disagree": 1}, "on_each_pair's_order": {"agree": 9, "disagree": 0, "too_close_to_tell": 1}, "mean_difference": 0.098, "mean_absolute_difference_as_percent_of_the_mean_size": 40.8, "mean_absolute_difference_in_changes_between_members_as_percent_of_their_mean_size": 24.4}, "rev-vdW-DF2 against r²SCAN+rVV10": {"on_each_member's_sign": {"agree": 3, "disagree": 2}, "on_each_pair's_order": {"agree": 10, "disagree": 0}, "mean_difference": 0.286, "mean_absolute_difference_as_percent_of_the_mean_size": 119.2, "mean_absolute_difference_in_changes_between_members_as_percent_of_their_mean_size": 15.5}, "ωB97M-V against r²SCAN+rVV10": {"on_each_member's_sign": {"agree": 4, "disagree": 1}, "on_each_pair's_order": {"agree": 9, "disagree": 1}, "mean_difference": 0.074, "mean_absolute_difference_as_percent_of_the_mean_size": 30.8, "mean_absolute_difference_in_changes_between_members_as_percent_of_their_mean_size": 29.0}, "RPBE against r²SCAN+rVV10": {"on_each_member's_sign": {"agree": 2, "disagree": 3}, "on_each_pair's_order": {"agree": 10, "disagree": 0}, "mean_difference": 1.45, "mean_absolute_difference_as_percent_of_the_mean_size": 603.3, "mean_absolute_difference_in_changes_between_members_as_percent_of_their_mean_size": 32.6}}}, {"quantity": "the adsorption energy, in eV", "methods_and_checks": ["A model of a step in thermal atomic layer etching. Materials and reagents are varied systematically, so this pair needn't be a known or workable etch. A star marks what is bound to the surface. Each gas is the one written molecule, though some would condense or form dimers, as those of Al and Ga do strongly. Plane-wave PAW DFT on slabs in the DFT code, with no zero-point terms. A learned potential proposed the structures, r²SCAN+rVV10 converged them, and any other method is a single point on those. This sort missed our check against the temperatures at which chlorosilanes begin to exchange Cl for F on fluoride powders, which tests only an order. Over 14 cases, the path's highest point over the free reagent in r²SCAN+rVV10 put 16 of 22 like pairs (73%) in the measured order, where the mark was 75% and chance gives 50%. No other reagent or sort of surface was tested. Si(CH₃)₄, which doesn't react, lay above SiCl₄ on 5 of the 5 fluorides that have both values, where the mark was 5 of 6. No single step's measured barrier was found. RPBE has no dispersion term, so can put a state that dispersion binds, as it does a large adsorbed molecule, far too high. The methods' agreement is therefore also counted without it. A search with twice the effort and another seed led DFT to a highest saddle or a product over 0.1 eV lower in 8 of 28 repeated cases (by up to 1.19 eV), and to another sort of outcome in 3. On bare oxides alone, it found a lower one in 4 of 7. "], "members": [{"member": "C", "note": "F* + CCl₄ → Cl* + CFCl₃.", "r²SCAN+rVV10": -0.58, "HSE06-D3(BJ)": -0.47, "rev-vdW-DF2": -0.35, "RPBE": 0.7, "ωB97M-V": -0.54}, {"member": "Ge", "note": "F* + GeCl₄ → Cl* + GeFCl₃.", "r²SCAN+rVV10": -0.59, "HSE06-D3(BJ)": -0.58, "rev-vdW-DF2": -0.37, "RPBE": 0.65, "ωB97M-V": -0.6}, {"member": "Si", "note": "F* + SiCl₄ → Cl* + SiFCl₃. Its own record lists a doubt.", "r²SCAN+rVV10": -0.56, "HSE06-D3(BJ)": -0.55, "rev-vdW-DF2": -0.35, "RPBE": 0.68, "ωB97M-V": -0.57}, {"member": "Sn", "note": "F* + SnCl₄ → Cl* + SnFCl₃. The gas is bound as an adduct, by its Sn to the surface's F.", "r²SCAN+rVV10": -0.73, "HSE06-D3(BJ)": -0.67, "rev-vdW-DF2": -0.43, "RPBE": 0.67, "ωB97M-V": -0.73}, {"member": "Ti", "note": "F* + TiCl₄ → Cl* + TiFCl₃. The gas is bound as an adduct, by its Ti to the surface's F. A ligand has all but passed to the surface. Its own record lists a doubt.", "r²SCAN+rVV10": -0.97, "HSE06-D3(BJ)": -0.92, "rev-vdW-DF2": -0.54, "RPBE": 0.77, "ωB97M-V": -0.94}], "agreement": {"margin": 0.03, "all methods but RPBE": {"on_each_member's_sign": {"agree": 5, "disagree": 0}, "on_each_pair's_order": {"agree": 7, "disagree": 0, "too_close_to_tell": 3}}, "all methods": {"on_each_member's_sign": {"agree": 0, "disagree": 5}, "on_each_pair's_order": {"agree": 0, "disagree": 4, "too_close_to_tell": 6}}, "HSE06-D3(BJ) against r²SCAN+rVV10": {"on_each_member's_sign": {"agree": 5, "disagree": 0}, "on_each_pair's_order": {"agree": 7, "disagree": 0, "too_close_to_tell": 3}, "mean_difference": 0.048, "mean_absolute_difference_as_percent_of_the_mean_size": 7.0, "mean_absolute_difference_in_changes_between_members_as_percent_of_their_mean_size": 25.8}, "rev-vdW-DF2 against r²SCAN+rVV10": {"on_each_member's_sign": {"agree": 5, "disagree": 0}, "on_each_pair's_order": {"agree": 7, "disagree": 0, "too_close_to_tell": 3}, "mean_difference": 0.278, "mean_absolute_difference_as_percent_of_the_mean_size": 40.5, "mean_absolute_difference_in_changes_between_members_as_percent_of_their_mean_size": 53.6}, "ωB97M-V against r²SCAN+rVV10": {"on_each_member's_sign": {"agree": 5, "disagree": 0}, "on_each_pair's_order": {"agree": 7, "disagree": 0, "too_close_to_tell": 3}, "mean_difference": 0.01, "mean_absolute_difference_as_percent_of_the_mean_size": 2.6, "mean_absolute_difference_in_changes_between_members_as_percent_of_their_mean_size": 14.4}, "RPBE against r²SCAN+rVV10": {"on_each_member's_sign": {"agree": 0, "disagree": 5}, "on_each_pair's_order": {"agree": 0, "disagree": 4, "too_close_to_tell": 6}, "mean_difference": 1.38, "mean_absolute_difference_as_percent_of_the_mean_size": 201.2, "mean_absolute_difference_in_changes_between_members_as_percent_of_their_mean_size": 119.6}}}, {"quantity": "the reaction energy, in eV", "methods_and_checks": ["A model of a step in thermal atomic layer etching. Materials and reagents are varied systematically, so this pair needn't be a known or workable etch. A star marks what is bound to the surface. Each gas is the one written molecule, though some would condense or form dimers, as those of Al and Ga do strongly. Plane-wave PAW DFT on slabs in the DFT code, with no zero-point terms. A learned potential proposed the structures, r²SCAN+rVV10 converged them, and any other method is a single point on those. This sort missed our check against the temperatures at which chlorosilanes begin to exchange Cl for F on fluoride powders, which tests only an order. Over 14 cases, the path's highest point over the free reagent in r²SCAN+rVV10 put 16 of 22 like pairs (73%) in the measured order, where the mark was 75% and chance gives 50%. No other reagent or sort of surface was tested. Si(CH₃)₄, which doesn't react, lay above SiCl₄ on 5 of the 5 fluorides that have both values, where the mark was 5 of 6. No single step's measured barrier was found. RPBE has no dispersion term, so can put a state that dispersion binds, as it does a large adsorbed molecule, far too high. The methods' agreement is therefore also counted without it. A search with twice the effort and another seed led DFT to a highest saddle or a product over 0.1 eV lower in 8 of 28 repeated cases (by up to 1.19 eV), and to another sort of outcome in 3. On bare oxides alone, it found a lower one in 4 of 7. "], "members": [{"member": "C", "note": "F* + CCl₄ → Cl* + CFCl₃.", "r²SCAN+rVV10": -0.01, "HSE06-D3(BJ)": -0.01, "rev-vdW-DF2": 0.11, "RPBE": 0.17, "ωB97M-V": 0.06}, {"member": "Ge", "note": "F* + GeCl₄ → Cl* + GeFCl₃.", "r²SCAN+rVV10": 0.33, "HSE06-D3(BJ)": 0.35, "rev-vdW-DF2": 0.39, "RPBE": 0.48, "ωB97M-V": 0.37}, {"member": "Si", "note": "F* + SiCl₄ → Cl* + SiFCl₃. The surface after is in the lowest form that was found with the ligand on that atom, and not the path's own. Its own record lists a doubt.", "r²SCAN+rVV10": -0.29, "rev-vdW-DF2": -0.21, "RPBE": -0.08, "HSE06-D3(BJ)": -0.26, "ωB97M-V": -0.25}, {"member": "Sn", "note": "F* + SnCl₄ → Cl* + SnFCl₃.", "r²SCAN+rVV10": 0.58, "HSE06-D3(BJ)": 0.61, "rev-vdW-DF2": 0.61, "RPBE": 0.68, "ωB97M-V": 0.63}, {"member": "Ti", "note": "F* + TiCl₄ → Cl* + TiFCl₃. Its own record lists a doubt.", "r²SCAN+rVV10": 0.04, "HSE06-D3(BJ)": 0.04, "rev-vdW-DF2": 0.07, "RPBE": 0.13, "ωB97M-V": 0.03}], "agreement": {"margin": 0.03, "all methods but RPBE": {"on_each_member's_sign": {"agree": 3, "disagree": 0, "too_close_to_tell": 2}, "on_each_pair's_order": {"agree": 9, "disagree": 1}}, "all methods": {"on_each_member's_sign": {"agree": 3, "disagree": 0, "too_close_to_tell": 2}, "on_each_pair's_order": {"agree": 9, "disagree": 1}}, "HSE06-D3(BJ) against r²SCAN+rVV10": {"on_each_member's_sign": {"agree": 4, "disagree": 0, "too_close_to_tell": 1}, "on_each_pair's_order": {"agree": 10, "disagree": 0}, "mean_difference": 0.016, "mean_absolute_difference_as_percent_of_the_mean_size": 6.4, "mean_absolute_difference_in_changes_between_members_as_percent_of_their_mean_size": 4.3}, "rev-vdW-DF2 against r²SCAN+rVV10": {"on_each_member's_sign": {"agree": 4, "disagree": 0, "too_close_to_tell": 1}, "on_each_pair's_order": {"agree": 9, "disagree": 1}, "mean_difference": 0.064, "mean_absolute_difference_as_percent_of_the_mean_size": 25.6, "mean_absolute_difference_in_changes_between_members_as_percent_of_their_mean_size": 11.1}, "ωB97M-V against r²SCAN+rVV10": {"on_each_member's_sign": {"agree": 3, "disagree": 0, "too_close_to_tell": 2}, "on_each_pair's_order": {"agree": 9, "disagree": 0, "too_close_to_tell": 1}, "mean_difference": 0.038, "mean_absolute_difference_as_percent_of_the_mean_size": 16.8, "mean_absolute_difference_in_changes_between_members_as_percent_of_their_mean_size": 8.2}, "RPBE against r²SCAN+rVV10": {"on_each_member's_sign": {"agree": 4, "disagree": 0, "too_close_to_tell": 1}, "on_each_pair's_order": {"agree": 9, "disagree": 1}, "mean_difference": 0.146, "mean_absolute_difference_as_percent_of_the_mean_size": 58.4, "mean_absolute_difference_in_changes_between_members_as_percent_of_their_mean_size": 15.4}}}]}